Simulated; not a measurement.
{"formula": "LiPbP", "space_group": "R-3m", "property": "Bader charges", "method": {"name": "r²SCAN+rVV10, with Bader's analysis of the density", "program": "our DFT code", "known_error": "In our tests on over 100 crystals, our DFT code's and VASP's mean charges of an element differed by 0.01 e in the median, and by about 0.3 e at most, in perchlorates, where our DFT code's match a calculation with all the electrons."}, "notes": ["A Bader charge is not an oxidation state: in a salt it's usually smaller, and in an alloy it also counts how the atoms share the space.", "Our own script averages the atoms' charges, and gives any maximum of the density on a bond between two like atoms of a non-metal or metalloid to those atoms.", "The values leave out spin–orbit coupling.", "The remaining notes are on the crystal's structure and ground state.", "Without spin–orbit coupling, the gap in r²SCAN+rVV10 of a compound of Pb, Bi or Po can be far wider than the real one, as it is in PbTe and Bi₂Te₃."], "values": {"mean_charges_e": {"Li": 0.87, "Pb": 0.55, "P": -1.42}, "mean_basin_volumes_Å3": {"Li": 3.7, "Pb": 30.1, "P": 34.3}}, "structure": {"cell": {"a": 4.13, "c": 27.668}, "sites": [["Li", "6c", 0, 0, 0.1962], ["Pb", "6c", 0, 0, 0.3847], ["P", "6c", 0, 0, 0.1034]], "relaxed_in": "r²SCAN+rVV10", "starting_structure": "a guess, made by putting other elements into another crystal's structure, and relaxing or resizing it with learned potentials"}, "ground_state": {"method": "r²SCAN+rVV10", "program": "our DFT code", "energy_above_hull_meV_per_atom": 0, "magnetic_order": "none"}, "run_times": {"this_property": ["Our DFT code, r²SCAN+rVV10 single point with Bader charges (6 atoms, 338 k-points): 12 s on 4 vCPUs (Intel Xeon)."]}}